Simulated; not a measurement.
{"formula": "La3Zn2In3", "space_group": "Cmcm", "property": "Bader charges", "method": {"name": "r²SCAN, with Bader's analysis of the density", "program": "our DFT code", "known_error": "In our tests on over 100 crystals, our DFT code's and VASP's mean charges of an element differed by 0.01 e in the median, and by about 0.3 e at most, in perchlorates, where our DFT code's match a calculation with all the electrons."}, "notes": ["Sites are numbered by element in the order of the structure's list, and are given only where an element's atoms differ by 0.05 e or more.", "A Bader charge is not an oxidation state: in a salt it's usually smaller, and in an alloy it also counts how the atoms share the space.", "Our own script averages the atoms' charges, and gives any maximum of the density on a bond between two like atoms of a non-metal or metalloid to those atoms.", "Electrons between the atoms, as in an electride, count as an atom's unless the density has a maximum there."], "structure": {"cell": {"a": 4.81, "b": 11.346, "c": 15.921}, "sites": [["La", "4c", 0, 0.1296, 0.25], ["La", "8f", 0, 0.4009, 0.1064], ["Zn", "8f", 0, 0.2972, 0.6003], ["In", "4c", 0, 0.8334, 0.25], ["In", "8f", 0, 0.1178, 0.0385]], "relaxed_in": "r²SCAN", "starting_structure": "a calculated one from the Alexandria database"}, "values": {"mean_charges_e": {"La": 1.32, "Zn": -0.6, "In": -0.92}, "charges_of_unlike_sites_e": {"La1": 1.28, "La2": 1.34, "In1": -1.3, "In2": -0.73}, "mean_basin_volumes_Å3": {"La": 26.2, "Zn": 22.5, "In": 31.2}}, "ground_state": {"method": "r²SCAN", "program": "our DFT code", "energy_above_hull_meV_per_atom": 32, "magnetic_order": "none"}, "run_times": {"this_property": ["Our DFT code, r²SCAN single point with Bader charges (16 atoms, 240 k-points): 27 s on 16 vCPUs (AMD EPYC)."]}}